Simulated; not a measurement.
{"formula": "SrCuTeF", "space_group": "P4/nmm", "property": "point defect", "of": {"defect": "I on Te's site"}, "method": {"name": "HSE06 supercell at one k-point, with the atoms held where r²SCAN left them after a search in PBEsol, and corrected for its size", "program": "VASP 6.6.1, with our DFT code for the band gap and the permittivities, and pydefect 0.10.1 for the correction", "known_error": "Twenty donors' levels were 0.13 eV from measured ones on average, but the eight deeper than 0.1 eV were 0.3 off and the worst 1.2."}, "notes": ["Charges from +1 to −1 were calculated, in a supercell of 48 atoms whose images lie 9.5 Å apart. There, at one mean-value k-point, away from Γ, VASP relaxed eleven defect structures with PBEsol, and then, with r²SCAN, the best at each charge that the defect held. A relaxation stops, often at its first step in the second functional, once it is predicted to gain under 4 meV more in the first or 8 meV in the second, and that gain is counted. One that runs out of steps may have up to 50 meV left. The size correction (after Kumagai and Oba) uses a static permittivity of 12.1 to 13.1 by axis.", "Only the nearest neighbours are listed, so longer bonds may be left out.", "The remaining notes are on the crystal's structure and ground state.", "r²SCAN puts Cu's and Ag's filled d levels too high, so such a compound's gap is typically 0.6 to 1.1 eV too narrow, and can close.", "With spin–orbit coupling a gap in r²SCAN is usually too narrow, so it needn't be nearer the real one than the gap without."], "caution": "Some of these results are doubtful; see the notes after them.", "structure": {"origin_choice": 2, "cell": {"a": 4.24, "c": 9.206}, "sites": [["Sr", "2c", 0.25, 0.25, 0.3542], ["Cu", "2a", 0.75, 0.25, 0], ["Te", "2c", 0.25, 0.25, 0.8262], ["F", "2b", 0.75, 0.25, 0.5]], "relaxed_in": "r²SCAN", "starting_structure": "a calculated one from the Materials Project"}, "values": {"host_band_gap_eV": 2.54, "stable_charges": [1, -1], "transition_levels": [{"charges": "+1/-1", "above_valence_band_eV": 1.92, "below_conduction_band_eV": 0.63}]}, "ground_state": {"method": "r²SCAN", "program": "our DFT code", "energy_above_hull_meV_per_atom": 11, "magnetic_order": "none"}, "notes_on_the_results": {"notes": ["VASP then ran HSE06 on three of the defect's structures and on the perfect cell, with the atoms held. Those are the states that were stable in r²SCAN or might become so, and the hybrid hasn't tested any other charge. The valence-band top is the perfect cell's highest level, moved by r²SCAN's step from its k-point to the true top, and the gap of 2.5 eV is HSE06's by our DFT code. These values leave out spin–orbit coupling, which narrows the ground state's gap by 0.15 eV.", "As the Fermi level rises through the gap, the defect's charge goes from +1 to −1. (+1/−1) lies 1.92 eV above the valence-band top and 0.63 eV below the conduction-band bottom. It takes more than one electron at once (negative U), and there the charge 0 lies 0.34 eV higher.", "Counting from the valence-band top, the study from r²SCAN's energies, in the same gap, has (+1/−1) at 1.85 eV.", "At a charge of +1, it has 4 Cu at 3.21 to 3.28 Å, 5 Sr at 3.46 to 4.39 Å and 4 F at 3.69 to 3.74 Å, where Te had 4 Cu at 2.66 Å, 5 Sr at 3.43 to 4.35 Å and 4 F at 3.68 Å. At a charge of −1, it has 4 Cu at 3.03 to 3.46 Å, 5 Sr at 3.20 to 3.54 Å and 4 F at 3.21 to 3.27 Å, where Te had 4 Cu at 2.66 Å and 4 Sr at 3.43 Å, and lies 0.7 Å off the site, and 2 Cu atoms have moved 1.0 to 1.2 Å off their sites.", "At a charge of −1 at least one starting structure didn't settle, or rearranged the whole cell, and is left out.", "HSE06 often makes so wide a gap too narrow, by a few tenths of an eV or, in the widest, by over 2 eV, so levels may lie further from one edge or both than is given, and one just inside the true gap may be missed."]}, "run_times": {"this_property": ["Our DFT code, r²SCAN single point (8 atoms, 64 k-points): 6 s on 4 vCPUs (AMD EPYC).", "Our DFT code, HSE06 single point (8 atoms, 64 k-points): 17 s on 16 vCPUs (AMD EPYC).", "Our DFT code, r²SCAN single point with band energies (8 atoms, 128 k-points, bands at 4 k-points): 9 s on 4 vCPUs (AMD EPYC).", "Our DFT code, r²SCAN DFPT Γ-point phonons, permittivity and Born charges with their ground state (8 atoms, 100 k-points, further k-points of its own for the field's response): 28 s on 16 vCPUs (AMD EPYC).", "pydefect, finite-size charge corrections, 12 runs: 2 to 3 s each on 4 vCPUs (AMD EPYC), summing to 32 s.", "Its runs, timed or not, include those on the perfect crystal, and the semilocal search for the defect's structures."]}}